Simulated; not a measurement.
{"property": "hyperfine couplings of a paramagnetic defect, as ESR and ENDOR would see them", "host": "cubic BN", "formula": "BN", "defect": "C on a site of N", "symbol": "C_N", "charge": 0, "spin_S": "1/2", "method": "Every coupling is calculated by DFT, and not measured, in the plane-wave PAW program VASP 6.6.1 (a patched build), with the tensors as in Szász, Hornos, Marsman and Gali (Phys. Rev. B 88, 075202). Each is under its method's name: the screened hybrid HSE06; DD-PBE0, an unscreened hybrid with a share of 1/ε∞ = 0.224 of exact exchange (with ε∞ from r²SCAN in our DFT code); the meta-GGA r²SCAN; or the GGA PBEsol. With less exact exchange a trapped carrier tends to spread further. The cell has 216 sites, on r²SCAN's lattice from our DFT code, with the Γ point alone, a cutoff of 400 eV and the PAW files B, C and N. The starting structure and the spin came from an earlier search over sites, shapes and spins, in r²SCAN and HSE06 in our DFT code. HSE06 relaxed it at that spin, aiming at forces under 0.05 eV/Å. Each method was then made self-consistent at that one structure and spin, from HSE06's orbitals. The contact term includes VASP's perturbative term for the core's polarisation at B, C and N, which VASP finds with a GGA's potential in every method. The calculation is scalar-relativistic, with no spin–orbit coupling, and so has no g shift and no orbital term. It has no vibrations either. Nuclear spins, moments and abundances are from EasySpin's table, after Stone (IAEA INDC(NDS)-0658 and 0650).", "lab_check": "For nuclei other than transition-metal guests' own, the method passed its check against 73 measured couplings of 45 centres: HSE06's median error in a coupling's size was 7%, with 65 within 30%. DD-PBE0's was 7%, r²SCAN's 10% and PBEsol's 19%. HSE06's median error in 16 measured quadrupole couplings' sizes was 8%, and 58 of 71 centres had the point group of their source's model. Signs weren't checked, and many of the measured values were read from abstracts or from others' tables. Another 8 measured centres have no finished calculation.", "known_error": "In tests in HSE06 on a few centres, the largest coupling of the atom with the most spin changed by up to 7% in a cell twice as large (5 centres, in SiC, AlN, Si₃N₄ and HfO₂), by up to 3% with a higher cutoff and finer grids (9 centres), and by under 1% when relaxed further (10). In the first two of those tests, weaker couplings changed by up to 11% and 6%. All of those were at the Γ point. For five more centres in smaller cells of InGaZnO₄, In₂O₃ and ZnO, three of them at a mean-value point, the higher cutoff and finer grids changed none by over 4%. In narrower gaps the spin reaches further, and the errors are larger: for Se⁺ in Si, in PBEsol, 512 sites on a mesh changed the nearest Si's coupling by about 20%, and a weaker one by over a factor of two. Each PAW file was tested on a few small radicals or free ions, against all-electron X2C in PySCF in the same functional, with the coupling's operator by our own code. Each isotope below has VASP's error in a for the worst test with s-like spin, and for the worst with pure p or d spin, whose a comes from polarisation alone, where there was such a test. Those errors are percentages of the all-electron HSE06 value, and a positive one lies on the side away from zero. With p or d spin, much of r²SCAN's and PBEsol's difference from HSE06 in a is this error in the core's treatment, so b and the atoms' spins compare the functionals more fairly. The field gradients weren't tested in that way. Quadrupole couplings of B, Zn, Ga, Ge and In may be somewhat off. Searching 61 defects again, with three times the random moves, found a lower state at 7 of their 183 stable charges (4%).", "definitions": "Couplings are for H = S·A·I, with the state's whole spin S, and include the sign of the isotope's magnetic moment. The isotropic part a is the contact term. The axial part b is half of the dipolar principal value of largest size, so an axial tensor has a + 2b along its axis and a − b across it. At g = 2, 28.0 MHz splits a line by 1 mT. Vzz is the electric field gradient's principal value of largest size, and η is |Vxx − Vyy|/|Vzz|. In the methods other than HSE06, b and Vzz are from the principal values whose axes lie nearest to HSE06's. An atom's spin is the net spin, in electrons, of all the space that is nearer to it than to any other atom, so a vacancy's is shared among its neighbours. The parts by angular momentum are those within its PAW sphere, which misses much of a diffuse orbital and can take in some of a neighbour's. Places are in Å from the defect's middle. They and the axes are in the Cartesian frame of the primitive cell below. A small v is a vacancy.", "structure_in_HSE06": {"in_words": "One C lies on a 4-fold site of N, with 4 B at 1.56 to 1.74 Å.", "atoms_as_element_x_y_z_spin": ["C 0.00 0.00 0.00 0.38", "B 0.86 0.86 -0.98 0.01", "B 0.86 -0.99 0.86 0.01", "B -0.99 0.86 0.86 0.01", "B -1.01 -1.01 -1.00 0.16"]}, "spin_on_all_atoms_by_element": {"HSE06": {"B": 0.22, "C": 0.38, "N": 0.4}, "DD-PBE0": {"B": 0.22, "C": 0.37, "N": 0.41}, "r²SCAN": {"B": 0.19, "C": 0.34, "N": 0.48}, "PBEsol": {"B": 0.21, "C": 0.28, "N": 0.52}}, "isotopes": {"¹³C": {"I": "1/2", "γ/2π_MHz/T": 10.708, "natural_abundance_percent": 1.07, "tests_on_radicals": {"with s-like spin": {"all_electron_a_in_HSE06_MHz": 288, "VASP's_error_percent": {"HSE06": 1, "r²SCAN": 9, "PBEsol": 5}}, "with pure p spin": {"all_electron_a_in_HSE06_MHz": 83.2, "VASP's_error_percent": {"HSE06": 5, "r²SCAN": 40, "PBEsol": 19}}, "VASP's_error_in_b_in_HSE06_percent": 3}}, "¹¹B": {"I": "3/2", "γ/2π_MHz/T": 13.663, "Q_barn": 0.04059, "natural_abundance_percent": 80.1, "tests_on_radicals": {"with s-like spin": {"all_electron_a_in_HSE06_MHz": 375, "VASP's_error_percent": {"HSE06": 1, "r²SCAN": 2, "PBEsol": 4}}, "with pure p spin": {"all_electron_a_in_HSE06_MHz": -22.0, "VASP's_error_percent": {"HSE06": 99, "r²SCAN": -81, "PBEsol": 5}}, "VASP's_error_in_b_in_HSE06_percent": 2}}, "¹⁴N": {"I": "1", "γ/2π_MHz/T": 3.078, "Q_barn": 0.02044, "natural_abundance_percent": 99.632, "tests_on_radicals": {"with s-like spin": {"all_electron_a_in_HSE06_MHz": 127, "VASP's_error_percent": {"HSE06": 2, "r²SCAN": 13, "PBEsol": 5}}, "with pure p spin": {"all_electron_a_in_HSE06_MHz": 26.2, "VASP's_error_percent": {"HSE06": 6, "r²SCAN": 67, "PBEsol": 22}}, "VASP's_error_in_b_in_HSE06_percent": 3}}}, "about_the_shells": "No symmetry was imposed on the runs. The approximate point group has those of the crystal's operations that keep the nearby atoms within 0.07 Å (0.2 Å in a flexible network, if its bonds match), and the main spins and their couplings within 15%, in HSE06 or on a mesh if one was run. Spins and tensors are averaged over it, since the supercell and its k-point often have less symmetry than the defect. Where they split like nuclei by more than that, the group found is too low. A shell is the nuclei of one element that lie about as far from the defect's middle and whose principal values match within about 5% of the largest, by symmetry or by chance. Its values are their mean, and its place, neighbours and axis are those of one of them. Only the defect's own atoms, those with the most spin and the most strongly coupled are given, and none that lies nearly as close to the defect's image in the next cell. The values are for one frozen structure, whose spin can be gathered on fewer atoms than ESR finds. A real centre that hops or tunnels between like distortions shows their average, and one on another of the host's sites may differ.", "approximate_point_group": "C3v", "shells": [{"nucleus": "¹³C", "count": 1, "role": "the defect's own and the one with the most spin in HSE06", "place_Å": "0.00 0.00 0.00", "neighbours": "4 B at 1.56 to 1.74 Å", "spin_on_each_atom": {"HSE06": 0.378, "DD-PBE0": 0.373, "r²SCAN": 0.338, "PBEsol": 0.278}, "spin_in_its_sphere_in_HSE06": {"s": 0.01, "p": 0.243}, "isotropic_a_MHz": {"HSE06": 12.7, "DD-PBE0": 12.1, "r²SCAN": 38.7}, "core's_part_of_a_in_HSE06_MHz": -48.1, "axial_b_MHz": {"HSE06": 43.7, "DD-PBE0": 43.1, "r²SCAN": 40.2, "PBEsol": 31.8}, "principal_values_in_HSE06_MHz": [100, -31.0, -31.0], "axis_of_b_in_HSE06": "0.58 0.58 0.58"}, {"nucleus": "¹¹B", "count": 1, "place_Å": "-1.01 -1.01 -1.00", "from_the_nearest_atom_with_the_most_spin_Å": 1.74, "neighbours": "3 N at 1.53 to 1.54 Å and 1 C at 1.74 Å", "spin_on_each_atom": {"HSE06": 0.162, "DD-PBE0": 0.16, "r²SCAN": 0.14, "PBEsol": 0.12}, "spin_in_its_sphere_in_HSE06": {"s": 0.011, "p": 0.114}, "isotropic_a_MHz": {"HSE06": 30.2, "DD-PBE0": 29.9, "r²SCAN": 33.8, "PBEsol": 23.0}, "core's_part_of_a_in_HSE06_MHz": -18.5, "axial_b_MHz": {"HSE06": 17.7, "DD-PBE0": 17.5, "r²SCAN": 16.0, "PBEsol": 12.8}, "principal_values_in_HSE06_MHz": [65.7, 12.5, 12.5], "axis_of_b_in_HSE06": "0.58 0.58 0.58", "quadrupole_coupling_eQVzz/h_MHz": {"HSE06": 1.26, "DD-PBE0": 1.23, "r²SCAN": 1.01, "PBEsol": 0.67}, "η_in_HSE06": 0.0}, {"nucleus": "¹⁴N", "count": 3, "place_Å": "1.76 -0.05 1.76", "from_the_nearest_atom_with_the_most_spin_Å": 2.5, "neighbours": "4 B at 1.56 to 1.59 Å", "spin_on_each_atom": {"HSE06": 0.051, "DD-PBE0": 0.051, "r²SCAN": 0.053, "PBEsol": 0.049}, "spin_in_its_sphere_in_HSE06": {"s": 0.003, "p": 0.04}, "isotropic_a_MHz": {"HSE06": 6.72, "DD-PBE0": 6.55, "r²SCAN": 7.59, "PBEsol": 4.42}, "core's_part_of_a_in_HSE06_MHz": -3.05, "axial_b_MHz": {"HSE06": 3.21, "DD-PBE0": 3.22, "r²SCAN": 3.33, "PBEsol": 3.02}, "principal_values_in_HSE06_MHz": [13.1, 3.54, 3.49], "axis_of_b_in_HSE06": "0.66 0.35 0.66", "quadrupole_coupling_eQVzz/h_MHz": {"HSE06": 0.31, "DD-PBE0": 0.31, "r²SCAN": 0.29, "PBEsol": 0.27}, "η_in_HSE06": 0.14}, {"nucleus": "¹¹B", "count": 3, "place_Å": "-0.99 0.86 0.86", "from_the_nearest_atom_with_the_most_spin_Å": 1.56, "neighbours": "1 C at 1.56 Å and 3 N at 1.56 to 1.59 Å", "spin_on_each_atom": {"HSE06": 0.007, "DD-PBE0": 0.007, "r²SCAN": 0.005, "PBEsol": 0.009}, "spin_in_its_sphere_in_HSE06": {"s": -0.002}, "isotropic_a_MHz": {"HSE06": -9.09, "DD-PBE0": -8.84, "r²SCAN": -11.3, "PBEsol": -5.41}, "core's_part_of_a_in_HSE06_MHz": -0.02, "axial_b_MHz": {"HSE06": 2.73, "DD-PBE0": 2.69, "r²SCAN": 2.39, "PBEsol": 1.97}, "principal_values_in_HSE06_MHz": [-12.3, -11.4, -3.64], "axis_of_b_in_HSE06": "0.62 -0.55 -0.55", "quadrupole_coupling_eQVzz/h_MHz": {"HSE06": -1.34, "DD-PBE0": -1.35, "r²SCAN": -1.46, "PBEsol": -1.46}, "η_in_HSE06": 0.24}, {"nucleus": "¹⁴N", "count": 3, "place_Å": "-1.85 -1.85 -0.05", "from_the_nearest_atom_with_the_most_spin_Å": 2.62, "neighbours": "4 B at 1.53 to 1.58 Å", "spin_on_each_atom": {"HSE06": 0.04, "DD-PBE0": 0.04, "r²SCAN": 0.04, "PBEsol": 0.038}, "spin_in_its_sphere_in_HSE06": {"s": 0.002, "p": 0.031}, "isotropic_a_MHz": {"HSE06": 3.94, "DD-PBE0": 3.79, "r²SCAN": 5.21, "PBEsol": 2.32}, "core's_part_of_a_in_HSE06_MHz": -2.43, "axial_b_MHz": {"HSE06": 2.73, "DD-PBE0": 2.73, "r²SCAN": 2.75, "PBEsol": 2.48}, "principal_values_in_HSE06_MHz": [9.4, 1.23, 1.17], "axis_of_b_in_HSE06": "0.69 0.69 0.23", "quadrupole_coupling_eQVzz/h_MHz": {"HSE06": 0.39, "DD-PBE0": 0.39, "r²SCAN": 0.39, "PBEsol": 0.41}, "η_in_HSE06": 0.59}, {"nucleus": "¹¹B", "count": 3, "place_Å": "-2.77 -2.77 -0.96", "from_the_nearest_atom_with_the_most_spin_Å": 4.03, "neighbours": "4 N at 1.56 to 1.58 Å", "spin_on_each_atom": {"HSE06": 0.011, "DD-PBE0": 0.011, "r²SCAN": 0.01, "PBEsol": 0.011}, "spin_in_its_sphere_in_HSE06": {"s": 0.001, "p": 0.009}, "isotropic_a_MHz": {"HSE06": 3.69, "DD-PBE0": 3.69, "r²SCAN": 3.33, "PBEsol": 2.54}, "core's_part_of_a_in_HSE06_MHz": -1.46, "axial_b_MHz": {"HSE06": 1.8, "DD-PBE0": 1.8, "r²SCAN": 1.78, "PBEsol": 1.64}, "principal_values_in_HSE06_MHz": [7.28, 2.01, 1.78], "axis_of_b_in_HSE06": "0.60 0.60 0.53", "quadrupole_coupling_eQVzz/h_MHz": {"HSE06": 0.28, "DD-PBE0": 0.28, "r²SCAN": 0.26, "PBEsol": 0.22}, "η_in_HSE06": 0.23}, {"nucleus": "¹¹B", "count": 3, "place_Å": "0.85 0.85 2.65", "from_the_nearest_atom_with_the_most_spin_Å": 2.91, "neighbours": "4 N at 1.56 to 1.57 Å", "spin_on_each_atom": {"HSE06": -0.002, "DD-PBE0": -0.002, "r²SCAN": -0.003, "PBEsol": -0.001}, "spin_in_its_sphere_in_HSE06": {"s": -0.001, "p": -0.002}, "isotropic_a_MHz": {"HSE06": -3.12, "DD-PBE0": -3.1, "r²SCAN": -4.14, "PBEsol": -2.63}, "core's_part_of_a_in_HSE06_MHz": 0.34, "axial_b_MHz": {"HSE06": 0.54, "DD-PBE0": 0.53, "r²SCAN": 0.5, "PBEsol": 0.42}, "principal_values_in_HSE06_MHz": [-3.97, -3.36, -2.04], "axis_of_b_in_HSE06": "0.25 0.25 0.94", "quadrupole_coupling_eQVzz/h_MHz": {"HSE06": 0.08, "DD-PBE0": 0.08, "r²SCAN": 0.1, "PBEsol": 0.1}}, {"nucleus": "¹¹B", "count": 3, "place_Å": "2.66 -0.96 2.66", "from_the_nearest_atom_with_the_most_spin_Å": 3.88, "neighbours": "4 N at 1.56 Å", "spin_on_each_atom": {"HSE06": 0.004, "DD-PBE0": 0.004, "r²SCAN": 0.004, "PBEsol": 0.004}, "spin_in_its_sphere_in_HSE06": {"p": 0.003}, "isotropic_a_MHz": {"HSE06": 0.68, "DD-PBE0": 0.69, "r²SCAN": 0.17, "PBEsol": 0.34}, "core's_part_of_a_in_HSE06_MHz": -0.4, "axial_b_MHz": {"HSE06": 0.9, "DD-PBE0": 0.9, "r²SCAN": 0.89, "PBEsol": 0.8}, "principal_values_in_HSE06_MHz": [2.47, -0.24, -0.19], "axis_of_b_in_HSE06": "0.60 -0.53 0.60", "quadrupole_coupling_eQVzz/h_MHz": {"HSE06": -0.08, "DD-PBE0": -0.08, "r²SCAN": -0.1, "PBEsol": -0.12}}], "agreement_between_methods": {"about": "Each is against HSE06. The overlap is 1 − Σ|s − s′|/Σ(|s| + |s′|) over all atoms, and is 1 where their spins are the same. The counts and the mean are over the shells above that have a principal value of 5 MHz or more in HSE06, and the mean is of the changes' sizes, in the principal value whose axis lies nearest to that of HSE06's largest. DD-PBE0 has nearly HSE06's share of exact exchange in this host, so their agreement is little test.", "DD-PBE0": {"overlap_of_the_atoms'_spins": 0.99, "shells_with_the_same_sign_of_a": "6 of 6", "same_strongest_shell": true, "mean_change_in_the_largest_principal_value_percent": 1}, "r²SCAN": {"overlap_of_the_atoms'_spins": 0.93, "shells_with_the_same_sign_of_a": "6 of 6", "same_strongest_shell": true, "mean_change_in_the_largest_principal_value_percent": 10}, "PBEsol": {"overlap_of_the_atoms'_spins": 0.85, "shells_with_the_same_sign_of_a": "6 of 6", "same_strongest_shell": true, "mean_change_in_the_largest_principal_value_percent": 24}}, "host_crystal": {"space_group": "F-43m", "primitive_cell_Å": ["1.8049 -1.8049 0.0000", "-1.8049 0.0000 -1.8049", "1.8049 1.8049 0.0000"], "supercell_matrix": [[-3, 0, 3], [-3, 0, -3], [-3, -6, -3]], "nearest_image_Å": 10.8}, "run_times": ["a rough start in PBEsol or PBEsol+U, an HSE06 relaxation, and the couplings in HSE06 and then in the three other methods, in VASP (216 atoms): 2,003 s on 16 vCPUs (AMD EPYC)."]}